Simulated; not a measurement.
{"formula": "Pd4GeSi3", "space_group": "Pm", "property": "optical response and colour of a metal", "method": {"name": "r²SCAN", "program": "dft", "known_error": "In our tests on 21 metals, its reflectance near 633 nm missed the measured one by 4 percentage points in the median, but by 19 to 28 in copper, TiN and AuAl₂, and in an earlier test by 38 in VN."}, "notes": ["The spectrum is that of independent particles, without local fields or spin–orbit coupling. The free electrons' damping isn't calculated, but taken as 0.1 eV. The transitions between bands are smeared by 0.1 eV, and their lifetimes, which would smooth peaks and dips, are left out.", "A reflectance is a flat surface's at normal incidence, and the colour is that of its mirror reflection in daylight. They and ε are means over polarisations. The film is free-standing and has that mean ε, and the sunlight is AM1.5G. The sphere is far smaller than the wavelength, and a value for a range is a mean over photon energy. The dip is the lowest clear local minimum from 390 to 750 nm, and its place is only rough.", "The lowest plasmon is taken as the first energy at which ε₁ rises through zero with an ε₂ under 2, or under 5 if that zero is sharp. The strongest peak of energy loss can lie far higher. Over 8 eV ε₁ often grazes zero, so the plasmon can be many eV wide, and another zero could have counted. Its energy hasn't been tested against measurement."], "structure": {"cell": {"a": 5.63, "b": 3.477, "c": 6.175, "beta": 90.06}, "sites": [["Pd", "1a", 0, 0, 0], ["Pd", "1a", 0.4939, 0, 0.8867], ["Pd", "1b", 0.0093, 0.5, 0.3717], ["Pd", "1b", 0.4959, 0.5, 0.4936], ["Ge", "1a", 0.8231, 0, 0.6137], ["Si", "1a", 0.3223, 0, 0.2614], ["Si", "1b", 0.1808, 0.5, 0.7642], ["Si", "1b", 0.6801, 0.5, 0.1167]], "relaxed_in": "r²SCAN", "starting_structure": "a calculated one from the Open Quantum Materials Database"}, "values": {"unscreened_plasma_energy_of_free_electrons_eV": 5.28, "least_unscreened_plasma_energy_over_polarisations_eV": 4.8, "polarisation_of_plasmon_and_onset": "in the direction in which the crystal conducts best", "lowest_plasmon_eV": 18.77, "interband_onset_eV": null, "reflectance_percent": {"450 nm": 53, "550 nm": 50, "633 nm": 49, "650 nm": 49}, "permittivity_at_633_nm": {"ε1": 4.5, "ε2": 19}, "dip_in_reflectance": {"wavelength_nm": 740, "reflectance_percent": 48}, "interband_ε2": {"0.5 eV": 39, "0.75 eV": 24, "1 eV": 20, "1.25 eV": 15, "1.5 eV": 15, "2 eV": 19, "3 eV": 14, "5 eV": 9.1}, "colour_CIELAB": {"L*": 76, "a*": 0, "b*": -2, "C*": 2}, "sunlight_absorbed_by_an_opaque_piece_percent": 44, "daylight_through_a_10_nm_film_percent": 24, "width_of_hyperbolic_range_eV": 0.0, "absorption_of_a_small_sphere_in_water_um2_per_um3": {"400 to 700 nm": 14, "700 to 1350 nm": 7.4}, "mean_interband_ε2_from_800_to_2500_nm": 21}, "ground_state": {"method": "r²SCAN", "program": "dft", "energy_above_hull_meV_per_atom": 30, "magnetic_order": "none"}, "notes_on_the_results": {"notes": ["The free electrons' plasma energy is 5.28 eV (5.8 at 3° from a, 5.2 along b and 4.8 nearly perpendicular to the ab plane). The plasmon is given for light polarised in the direction in which the crystal conducts best. That polarisation's ε₁ first rises through zero at 1.49 eV, but with an ε₂ of 14 that is too damped to count as a plasmon. The lowest zero that is sharp, or has little loss, is the plasmon at 18.77 eV.", "Up to 8 eV, the mean ε₂ of the transitions between bands has a local peak of 19 at 2.1 eV. For light polarised in the direction in which the crystal conducts best, the ε₂ of the transitions between bands is already over 1 at 0.3 eV, the lowest energy that is looked at, so no onset is given. A clear window, in which it stays under 1 just above the plasmon, is looked for only where the plasmon lies under 5 eV.", "At 633 nm, depending on the polarisation, the reflectance runs from 46 to 53%, a contrast of 7 points.", "The absorption of a small sphere of it in water has no strong, clear peak between 0.5 and 5 eV, but rises to 55 μm² per μm³ by 5 eV. The sphere's plasmon needs ε₁ near −3.5 and a small ε₂.", "From 3.19 eV to 4.78 eV, ε₁ is negative for one polarisation and positive for another, and that is the widest of several such stretches. But to count as hyperbolic it has to be larger in size than ε₂ in both, and no such range is 0.05 eV wide. Within that stretch it comes nearest at 3.96 eV, where ε is −2.4 + 9.3i along b and 2.6 + 9.8i nearly perpendicular to the ab plane."]}, "run_times": {"this_property": ["r²SCAN single point with independent-particle optics (8 atoms, 504 k-points, 252-point k-mesh for the optics, 109 bands, k·p interpolation between the k-points): 1.9 min on 4 vCPUs (AMD EPYC)."]}}